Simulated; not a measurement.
{"formula": "C6H12O4", "space_group": "P2/c", "property": "electric field gradients and quadrupole couplings", "method": {"name": "r²SCAN+rVV10", "program": "dft", "known_error": "In our tests on 74 crystals, 83 quadrupole couplings of various elements lay typically 10% from the measured ones, and within 25% four times in five, though small ones can be far off."}, "notes": ["The gradients are for atoms at rest. Vzz is the tensor's principal value of largest size. A coupling is the size of eQVzz/h, for the isotope's tabulated quadrupole moment Q (Stone, IAEA, INDC(NDS)-0833, 2021). A site's number counts its element's sites in the structure's order.", "Our tests had no ²H. Where water or a CH₃, NH₃ or NH₄ group turns, a measured coupling is an average, and can be far smaller.", "The remaining notes are on the crystal's structure and ground state.", "In a crystal of molecules, the gap in r²SCAN+rVV10 was typically 35 to 45% narrower than by G₀W₀ in our tests."], "caution": "Some of these results are doubtful; see the notes after them.", "structure": {"cell": {"a": 5.782, "b": 5.79, "c": 10.318, "beta": 94.59}, "sites": [["C", "4g", 0.1647, 0.1662, 0.4849], ["C", "4g", 0.2483, 0.2291, 0.6228], ["C", "4g", 0.2837, 0.2995, 0.3832], ["H", "4g", 0.1603, 0.13, 0.6935], ["H", "4g", 0.2163, 0.4123, 0.6376], ["H", "4g", 0.2188, 0.2459, 0.2857], ["H", "4g", 0.2511, 0.4833, 0.3957], ["H", "4g", 0.4341, 0.1961, 0.6367], ["H", "4g", 0.47, 0.2678, 0.3971], ["O", "4g", 0.0772, 0.2108, 0.044], ["O", "4g", 0.2044, 0.0712, 0.9557]], "relaxed_in": "r²SCAN+rVV10", "starting_structure": "a measured one from the Crystallography Open Database"}, "values": {"sites": {"C1": {"Vzz_1e21_V_per_m2": -4.01, "asymmetry": 0.68}, "C2": {"Vzz_1e21_V_per_m2": 1.04, "asymmetry": 0.19}, "C3": {"Vzz_1e21_V_per_m2": 1.19, "asymmetry": 0.09}, "H1": {"Vzz_1e21_V_per_m2": 2.87, "asymmetry": 0.02, "isotope": "2H", "quadrupole_coupling_size_MHz": 0.198, "highest_NQR_line_MHz": 0.149}, "H2": {"Vzz_1e21_V_per_m2": 2.8, "asymmetry": 0.03, "isotope": "2H", "quadrupole_coupling_size_MHz": 0.193, "highest_NQR_line_MHz": 0.146}, "H3": {"Vzz_1e21_V_per_m2": 2.76, "asymmetry": 0.04, "isotope": "2H", "quadrupole_coupling_size_MHz": 0.19, "highest_NQR_line_MHz": 0.145}, "H4": {"Vzz_1e21_V_per_m2": 2.77, "asymmetry": 0.03, "isotope": "2H", "quadrupole_coupling_size_MHz": 0.191, "highest_NQR_line_MHz": 0.145}, "H5": {"Vzz_1e21_V_per_m2": 2.78, "asymmetry": 0.03, "isotope": "2H", "quadrupole_coupling_size_MHz": 0.192, "highest_NQR_line_MHz": 0.146}, "H6": {"Vzz_1e21_V_per_m2": 2.78, "asymmetry": 0.03, "isotope": "2H", "quadrupole_coupling_size_MHz": 0.192, "highest_NQR_line_MHz": 0.145}, "O1": {"Vzz_1e21_V_per_m2": 26.8, "asymmetry": 0.99, "isotope": "17O", "quadrupole_coupling_size_MHz": 16.6, "highest_NQR_line_MHz": 4.4}, "O2": {"Vzz_1e21_V_per_m2": 26.9, "asymmetry": 0.99, "isotope": "17O", "quadrupole_coupling_size_MHz": 16.7, "highest_NQR_line_MHz": 4.42}}}, "ground_state": {"method": "r²SCAN+rVV10", "program": "dft", "energy_above_hull_meV_per_atom": 382, "magnetic_order": "none"}, "notes_on_the_results": {"notes": ["By Löwdin's projections, O1's p orbital along the axis of Vzz holds 1.03 electrons, and the two across it 1.72 each on average; O2's p orbital along the axis of Vzz holds 1.03 electrons, and the two across it 1.72 each on average. These counts move charge from anions to cations, so they compare only between sites with like neighbours, and to about 0.03 electron. In our tests such counts followed large changes of a gradient, but not always those of about 10%.", "Where the asymmetry is near 1, Vzz's sign and axis say little.", "The remaining notes are on the crystal's structure and ground state.", "Its volume ends 7% smaller than in the measured structure from which it began. The calculation leaves out thermal and zero-point expansion.", "Another structure of this formula, a measured one (COD 5000204) in space group P2_1/c, made of separate C₃H₆O₂ molecules, lies 292 meV per atom below the crystal."]}, "run_times": {"this_property": ["r²SCAN+rVV10 single point with electric field gradients (44 atoms, 120 k-points): 17 s on 16 vCPUs (Intel Xeon).", "r²SCAN+rVV10 single point (44 atoms, 120 k-points): 18 s on 16 vCPUs (Intel Xeon).", "Together these used 9.3 vCPU-minutes."]}}